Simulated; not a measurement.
{"formula": "Ag5GeTe6", "space_group": "C2/m", "property": "orbital make-up of the electronic states", "method": {"name": "r²SCAN+rVV10, with Löwdin's projections of the states", "program": "our DFT code", "known_error": "In our tests on 61 crystals, our DFT code and VASP agreed within 0.05 eV on a centre and 1 point on a share nine times in ten, but another choice of orbitals often changes a share by 10 to 60% of itself, and typically moves a centre by 0.1 eV, or by 0.3 for an early metal's d and 0.7 for a metal's p."}, "notes": ["Our DFT code projects the states on free atoms' orbitals, made orthogonal by Löwdin's method, and our own script averages over energy, so counts and shares are approximate.", "A shell's centre is the mean energy of the middle 80% of its filled states, over all its element's atoms, and its marks are the means around their 10% and 90% points. Its count includes its share of the bonds, so a formally empty shell has one too.", "Energies are from the Fermi level, and states are counted down to −12 eV, or −17 for Ge 4s, Ge 4p, Te 5s and Te 5p. A shell may have gaps between its marks, so its centre is a mean and needn't be a level. Weight in a distant band can pull a mark far out, and the centre too.", "Densities of states are of both spins, and are converged to about 5%, except beside narrow peaks and in dips. Those at the Fermi level are averaged over about 0.1 eV, so beside a steep edge they take in its tail.", "The rest of the states lies in shells that aren't named, such as most elements' outer s, or in no orbital, as between the atoms. Most metals' empty p shells aren't projected on, so their neighbours' counts and shares take in part of that weight.", "These states are calculated without spin–orbit coupling, which would split Te 5p."], "structure": {"cell": {"a": 7.144, "b": 12.307, "c": 7.114, "beta": 110.17}, "sites": [["Ag", "2a", 0, 0, 0], ["Ag", "4g", 0, 0.3402, 0], ["Ag", "4h", 0, 0.1707, 0.5], ["Ge", "2d", 0, 0.5, 0.5], ["Te", "4i", 0.2397, 0, 0.7317], ["Te", "8j", 0.2379, 0.3352, 0.7574]], "relaxed_in": "r²SCAN+rVV10", "starting_structure": "a calculated one from the Alexandria database"}, "values": {"filled_shells": {"Ag 4d": {"electrons_per_atom": 9.8, "centre_eV": -4.56, "lower_mark_eV": -5.4, "upper_mark_eV": -3.2}, "Ge 4s": {"electrons_per_atom": 1.7, "centre_eV": -8.05, "lower_mark_eV": -12.5, "upper_mark_eV": -2.5}, "Ge 4p": {"electrons_per_atom": 2.4, "centre_eV": null, "lower_mark_eV": null, "upper_mark_eV": -1.2}, "Te 5s": {"electrons_per_atom": 1.9, "centre_eV": -11.37, "lower_mark_eV": -12.3, "upper_mark_eV": -6.8}, "Te 5p": {"electrons_per_atom": 4.4, "centre_eV": -2.91, "lower_mark_eV": -5.6, "upper_mark_eV": -0.6}}, "states_at_the_fermi_level_per_eV_per_atom": 0.49, "mean_states_per_eV_per_atom_in_ranges_from_the_fermi_level": {"−1.5 to 0 eV": 0.57, "−0.3 to 0 eV": 0.5, "0 to 0.3 eV": 0.48, "0 to 1.5 eV": 0.28}, "shares_at_the_fermi_level_percent": {"Te 5p": 74, "Ag 4d": 13, "Ge 4s": 3, "Ge 4p": 2, "Te 5s": 2, "the rest": 6}, "states_at_the_fermi_level_per_eV_per_atom_of_its_element": {"Ag 4d": 0.15, "Ge 4s": 0.18, "Ge 4p": 0.14, "Te 5s": 0.015, "Te 5p": 0.73}}, "ground_state": {"method": "r²SCAN+rVV10", "program": "our DFT code", "energy_above_hull_meV_per_atom": 32, "magnetic_order": "none"}, "notes_on_the_results": {"notes": ["Part of Ge 4p lies far down, among the s bands, which pull its lower mark down to −11.6 eV, and can pull its centre too, which comes out at −4.36 eV, so neither is given as a value.", "Within 1.5 eV of the Fermi level the density of states, per eV and atom and averaged over about 0.1 eV, is highest (0.64) at −0.55 eV. Unaveraged, it is under 0.002, as in a gap or a very light band, from about +1.12 to +1.32 eV."]}, "run_times": {"this_property": ["Our DFT code, r²SCAN+rVV10 single point with density of states (12 atoms, 6×6×6 k-mesh, 1,210-point k-mesh for the density of states): 86 s on 16 vCPUs (Intel Xeon)."]}}